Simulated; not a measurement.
{"formula": "K2TlInCl6", "space_group": "R3", "property": "band gap", "method": {"name": "HSE06, without phonons or spin–orbit coupling, but for the values that name the coupling", "program": "dft", "known_error": "In our tests on 31 oxides and halides of Zn, Cd, Ga, In, Ge, Sn or Sb, HSE06's gap was nearly always narrower than the measured one, by 0.55 eV on average."}, "notes": ["The change that spin–orbit coupling makes to the gap is from HSE06 made self-consistent with it.", "In our tests on five halides of Tl or Pb, HSE06's gap with the coupling was 0.4 to 1.0 eV narrower than the measured one.", "Coordinates of k are in the reciprocal axes of the conventional cell."], "values": {"band_gap_eV": 3.94, "gap_type": "indirect", "valence_top_at": "zone-boundary point k = (0, 0.5, 1)", "conduction_bottom_at": "zone-boundary point k = (0.5, 0, 0.5)", "least_direct_gap_eV": 4.3, "least_direct_gap_at": "zone-boundary point k = (0.5, 0, 0.5)", "band_gap_with_spin_orbit_eV": 3.86, "least_direct_gap_with_spin_orbit_eV": 4.22}, "structure": {"cell": {"a": 7.591, "c": 18.61}, "sites": [["K", "3a", 0, 0, 0], ["K", "3a", 0, 0, 0.4876], ["Tl", "3a", 0, 0, 0.2133], ["In", "3a", 0, 0, 0.7047], ["Cl", "9b", 0.035, 0.4139, 0.4451], ["Cl", "9b", 0.0807, 0.6939, 0.2888]], "relaxed_in": "r²SCAN+rVV10", "starting_structure": "a calculated one from the Alexandria database"}, "ground_state": {"method": "r²SCAN+rVV10", "program": "dft", "energy_above_hull_meV_per_atom": 48, "band_gap_eV": 3.38, "band_gap_with_spin_orbit_eV": 3.31, "magnetic_order": "none"}, "run_times": {"this_property": ["HSE06 single point with band energies, 2 runs (10 atoms, 16 k-points): 9 s (bands at 1 k-point) and 20 s (bands at 2 k-points) on 16 vCPUs (Intel Xeon).", "HSE06+SOC single point with band energies (10 atoms, 16 k-points, bands at 1 k-point): 1.9 min on 16 vCPUs (Intel Xeon).", "Together these used 38 vCPU-minutes."]}}